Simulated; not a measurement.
{"formula": "BaSr3Al8", "space_group": "R3m", "property": "relaxed structure and formation energy", "method": {"name": "r²SCAN", "program": "dft", "known_error": "On alloys and other crystals with few anions or none in our tests, it missed measured formation enthalpies by 0.05 eV per atom and volumes by 1.5% on average. Its competing phases and elements may have used any of our builds. Put on one zero, their energies agreed within 0.13 meV per atom in nine of ten, but about one magnetic run in fifty ended in another state."}, "notes": ["A learned potential took the relaxation's first steps, and DFT finished it. No distortion of lower symmetry was looked for, except any that an order of spins or orbitals brings, so the crystal may be unstable against one.", "The hull is built from a list of measured and predicted phases of these elements, in the same method. Most of those were relaxed by a learned potential and then loosely by DFT, which in a few left the potential's cell as it was.", "The states at the Fermi level are averaged over about 0.1 eV.", "A label such as Sr1 counts that element's sites, in the structure's order.", "The formation energy is relative to bcc Ba, fcc Sr (ferromagnetic in r²SCAN, unlike the real metal; the moments lower that metal by about 8 meV per Sr atom) and fcc Al.", "Our list of phases has no other structure of this formula, so none was compared."], "structure": {"cell": {"a": 5.887, "c": 28.841}, "sites": [["Ba", "3a", 0, 0, 0], ["Sr", "3a", 0, 0, 0.125], ["Sr", "3a", 0, 0, 0.5003], ["Sr", "3a", 0, 0, 0.6252], ["Al", "3a", 0, 0, 0.3129], ["Al", "3a", 0, 0, 0.8122], ["Al", "9b", 0.1664, 0.8336, 0.3972], ["Al", "9b", 0.1668, 0.8332, 0.8947]], "relaxed_in": "r²SCAN", "before_relaxation": {"source": "a calculated one from the Alexandria database", "space_group": "R3m", "cell": {"a": 5.901, "c": 28.983}, "sites": [["Ba", "3a", 0, 0, 0], ["Sr", "3a", 0, 0, 0.1248], ["Sr", "3a", 0, 0, 0.4999], ["Sr", "3a", 0, 0, 0.6253], ["Al", "3a", 0, 0, 0.3132], ["Al", "3a", 0, 0, 0.8119], ["Al", "9b", 0.1663, 0.8337, 0.3971], ["Al", "9b", 0.167, 0.833, 0.8946]]}}, "values": {"formation_energy_eV_per_atom": -0.264, "energy_above_hull_meV_per_atom": 37, "cohesive_energy_eV_per_atom": 3.28, "band_gap_eV": 0.0, "states_at_fermi_level_per_eV_per_atom": 0.49, "unenhanced_sommerfeld_coefficient_mJ_per_K2_per_mol_of_atoms": 1.14, "density_g_per_cm3": 3.55, "volume_Å3_per_atom": 24.04, "magnetic_order": "none", "dimensions_of_bonding": 3, "is_polar": true, "nearest_neighbours_Å": {"Al–Al": 2.91, "Sr–Al": 3.42, "Ba–Al": 3.45}, "neighbours": {"Ba": "12 Al (3 at 3.45, 6 at 3.47 and 3 at 3.48 Å) and 4 Sr at 3.60 Å", "Sr1": "12 Al (3 at 3.42, 6 at 3.43 and 3 at 3.45 Å), 1 Ba at 3.60 Å and 3 Sr at 3.61 Å", "Sr2": "12 Al (3 at 3.42, 6 at 3.43 and 3 at 3.45 Å) and 4 Sr (1 at 3.60 and 3 at 3.61 Å)", "Sr3": "12 Al (3 at 3.45, 6 at 3.47 and 3 at 3.48 Å), 1 Sr at 3.60 Å and 3 Ba at 3.60 Å", "Al1": "6 Al (3 at 2.97 and 3 at 2.98 Å), 3 Ba at 3.45 Å and 3 Sr at 3.45 Å [icosahedron]", "Al2": "6 Al (3 at 2.91 and 3 at 2.92 Å) and 6 Sr at 3.45 Å [icosahedron]", "Al3": "6 Al at 2.91 to 2.97 Å, 4 Sr (1 at 3.42, 2 at 3.43 and 1 at 3.48 Å) and 2 Ba at 3.47 Å [icosahedron]", "Al4": "6 Al at 2.92 to 2.98 Å, 5 Sr (1 at 3.42, 2 at 3.43 and 2 at 3.47 Å) and 1 Ba at 3.48 Å [icosahedron]"}, "lowest_mixture_of_other_formulas": [{"formula": "BaSr4Al9", "space_group": "R-3m", "share_of_atoms": 0.778, "formation_energy_eV_per_atom": -0.304, "structure_is_from": "OQMD"}, {"formula": "BaAl4", "space_group": "I4/mmm", "share_of_atoms": 0.139, "formation_energy_eV_per_atom": -0.28, "structure_is_from": "the Materials Project"}, {"formula": "SrAl2", "space_group": "Imma", "share_of_atoms": 0.083, "formation_energy_eV_per_atom": -0.3, "structure_is_from": "the Materials Project"}], "energy_above_that_mixture_meV_per_atom": 37}, "notes_on_the_results": {"notes": ["The relaxed crystal is itself among the listed phases, one from Alexandria.", "No moments survive from a start with parallel spins."]}, "run_times": {"relaxation_and_ground_state": ["The learned potential PET-MAD, first guess at the structure, which DFT may not use (12 atoms): 12 s on 4 vCPUs (AMD EPYC).", "r²SCAN single point, 4 runs (12 atoms): from 8 s (108 k-points, light settings) to 15 s (108 k-points, spin-polarised, light settings) on 4 vCPUs (AMD EPYC), summing to 49 s.", "r²SCAN relaxation (12 atoms, 196 k-points, 4 steps): 11 s on 16 vCPUs (AMD EPYC).", "r²SCAN single point with band energies (12 atoms, 196 k-points, bands at 98 k-points): 18 s on 16 vCPUs (AMD EPYC).", "Together these used 12 vCPU-minutes."]}}